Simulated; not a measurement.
{"formula": "TiAu4", "space_group": "I4/m", "property": "core-level shift in X-ray photoemission", "of": {"line": "Au 4f", "reference": "gold, in space group 225"}, "method": {"name": "r²SCAN without spin–orbit coupling, with a core electron lifted to the Fermi level on one atom in a supercell of 40 atoms, and the valence electrons relaxed (ΔSCF). Our own script subtracts the reference crystal's result", "program": "VASP 6.6.1", "known_error": "Our only tests on magnets were ten lines of Fe, Co, Ni, NiO, Co₃Sn₂S₂, CuBi₂O₄ and VN (to which r²SCAN gives moments), of which divalent Cu's lay 1.5 eV below the measured one, and the others from 0.7 below to 0.4 above, while in ionic oxides without moments most lines were about 1 eV too high."}, "notes": ["A positive shift is a higher binding energy than the reference's. The initial-state part is from the level's depth in the ground state, and the screening part is positive where the hole is screened less well than in the reference. Satellites, vibrations and surfaces are left out.", "The level's depth is from the crystal's own cell, and the screening part from two runs of the supercell with the same settings, with the hole and without. There the hole's atom is a species of its own, and the others may have softer PAW files.", "The reference was calculated at its measured structure."], "caution": "The crystal's structure or ground state is in some doubt; see the notes after the results.", "values": {"binding_energy_from_the_fermi_level_eV": 84.68, "binding_energy_shift_eV": 0.68, "initial_state_part_eV": 0.71, "screening_part_eV": -0.03, "counted_from": "the Fermi level", "reference_counted_from": "the Fermi level"}, "structure": {"cell": {"a": 6.511, "c": 4.008}, "sites": [["Ti", "2a", 0, 0, 0], ["Au", "8h", 0.2061, 0.3949, 0]], "relaxed_in": "r²SCAN", "starting_structure": "a calculated one from the Materials Project"}, "ground_state": {"method": "r²SCAN", "program": "our DFT code", "energy_above_hull_meV_per_atom": 0, "magnetic_order": "antiferromagnetic"}, "notes_on_the_results": {"notes": ["The spins were started in the crystal's antiferromagnetic order. The reference, gold, is calculated with no moments allowed, so any shift includes what the moments themselves do.", "The remaining notes are on the crystal's structure and ground state.", "Learned potentials relaxed some other structures of this formula and put them higher, and DFT didn't calculate them, so one may still be lower.", "Only some starts reach its moments, and DFT often gives such a metal moments that the real one lacks, so this one's may not be real."]}, "run_times": {"this_property": ["VASP, r²SCAN ground state with its core levels, 2 runs: 14 s (1 atom, 23×23×23 k-mesh) and 9.3 min (10 atoms, 504 k-points, spin-polarised) on 16 vCPUs.", "VASP, r²SCAN ΔSCF core-level binding energy from a ground state and a core-hole run, 2 runs: 2.1 min (27 atoms, 4×4×4 k-mesh) and 39 min (40 atoms, 32 k-points, spin-polarised) on 16 vCPUs (AMD EPYC).", "Together these used 14 vCPU-hours.", "Its runs, timed or not, include those on its reference."]}}